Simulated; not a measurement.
{"material": "amorphous SiO₂/largely crystalline HfO₂ with an oxide layer of 75% V and 25% Nb", "family": "dipole layers between amorphous silica and largely crystalline hafnia", "design": {"dopant": "V", "codopant": "Nb", "share": 25}, "added_cations_1e14_per_cm2": {"Nb": 1.81, "V": 5.44}, "method": "Learned potentials made this structure. NEP89 quenched the two films, and PET-MAD relaxed them, and then, with every mass set to 25 u, melted the middle of the stack at 5000 K, held it at 3200 K for 4.5 ps, cooled it to 1400 K in 9 ps and then to 100 K, and relaxed it. r²SCAN at 500 eV (PAW, Γ point, dipole correction) then relaxed it for up to 12 steps, towards 0.12 eV/Å. Atoms tagged 0 stayed where the potentials put them, and those tagged 2 moved as one body. The undoped stacks' and crystalline oxides' values were calculated beforehand in the DFT code, with the same PAW files. A threshold shift is the vacuum step of a blank, which is the same stack with a layer of HfO₂, less this stack's.", "check_against_measurements": "This method missed its check: for six elements, differences between mean shifts were 0.32 V off, where 0.25 was allowed and predicting no change gives 0.44. That supports a large change's direction, and not its size. The other quantities are unchecked. No measured shift was compared for Nb. No measured shift was compared for V.", "limits": "There is no silicon channel, gate metal or fixed charge, and the layer was put at the interface by hand. The potentials have no explicit long-range electrostatics. PET-MAD's energies favour large dipoles more than r²SCAN's do, so it probably exaggerates differences between layers. The slab's free faces can set its gap. The melt's height is fixed by an assumed volume for each oxide, which the added thickness mostly repeats.", "note": "This is one small glass. Its step scatters from glass to glass by 0.6 to 1.2 V, depending on the layer, so only the mean of many is a prediction. A state's shares are as the DFT code divides it among the atoms, and another division would give other shares.", "zero_of_the_shifts": "The blank only adds HfO₂ to HfO₂, which should shift nothing, yet its vacuum step lies 0.26 ± 0.05 V from that of the stack with no layer, for an unknown cause. So the zero of these shifts is unsure by about that much, and those from the blank were mostly more negative than the measured ones.", "threshold_shift_of_all_cells_V": {"mean": -0.271, "standard_error": 0.072, "cells": 125, "mean_from_the_stack_with_no_layer": -0.012}, "r2SCAN": {"vacuum_step_hafnia_less_silica_eV": 0.902, "slab_gap_eV": 2.17, "highest_filled_state_shares": {"O": 0.93, "Si": 0.0, "Hf": 0.03, "V": 0.01, "Nb": 0.03}, "lowest_empty_state_shares": {"O": 0.25, "Si": 0.0, "Hf": 0.02, "V": 0.71, "Nb": 0.02}, "threshold_shift_V": -2.494, "largest_force_left_eV_per_angstrom": 0.078, "dopants": {"Nb": {"effective_coordination_number": 4.42, "oxygen_bond_angstrom": 1.9, "share_of_its_oxygens_on_Si": 0.0, "share_of_its_oxygens_on_Hf": 0.5}, "V": {"effective_coordination_number": 3.98, "oxygen_bond_angstrom": 1.739, "share_of_its_oxygens_on_Si": 0.13, "share_of_its_oxygens_on_Hf": 0.43}}, "Si_O_Si_bridges": 46, "oxygens_on_one_Si": 3, "O_O_bonds": 0}, "structure_from_the_learned_potentials": {"cell_angstrom": [10.5, 10.5, 30.0], "elements": "O O O Si O O Si O O Si Si Si O O Si Si O Si O Si O Si Si Si O O Si O Si O O O Si Si O O Si O O Si O O Si O O O O O O O O O O Si O Si Si O O Si O O O O O O O O Si O O O O O O O Hf Hf Hf Hf Hf Hf O Hf O Hf O O O O Hf O Hf O O O Hf O O Hf O O O O O O Hf Hf O O O O Hf Hf O O O O O O O O O O Hf O O O O O Hf Hf Hf Hf O Hf O Hf O O O O O Hf V O O O O O O O O O O O O V V O O V O V Nb O O O V O Nb O", "tags": "1001000010000011101111011111001000101000010000101111001100011000011101012112222121111112122211222211221111112121212121112122212122112222121212211111111111111111111111111111", "positions_angstrom": [[1.147, 10.284, 12.637], [1.394, 6.51, 7.463], [8.62, 4.161, 5.206], [0.408, 6.563, 11.105], [8.257, 10.079, 8.746], [5.277, 7.773, 5.678], [3.845, 8.242, 6.246], [9.301, 0.424, 6.644], [5.415, 8.081, 10.311], [4.896, 7.31, 8.956], [1.675, 0.043, 8.832], [8.517, 4.153, 8.334], [9.757, 8.275, 7.377], [2.667, 0.768, 7.795], [8.667, 0.092, 10.18], [6.925, 2.508, 11.143], [7.679, 6.071, 15.279], [6.628, 7.547, 6.532], [4.117, 5.987, 9.553], [2.535, 0.142, 11.927], [4.048, 2.054, 9.909], [4.54, 9.108, 13.746], [4.367, 3.67, 6.249], [5.742, 7.348, 11.764], [9.785, 9.733, 10.834], [9.704, 5.6, 11.631], [8.175, 5.248, 11.22], [0.418, 7.808, 12.132], [2.022, 5.938, 6.081], [6.277, 7.185, 8.099], [5.838, 8.428, 12.966], [3.202, 4.806, 6.114], [3.911, 0.792, 6.784], [8.727, 9.536, 7.295], [6.507, 2.706, 9.575], [3.847, 7.892, 7.85], [10.415, 9.302, 12.339], [3.892, 2.138, 5.826], [4.679, 3.568, 7.838], [0.535, 7.675, 8.184], [0.061, 2.708, 6.375], [7.721, 3.765, 11.744], [7.195, 4.681, 5.876], [7.486, 8.92, 6.464], [1.434, 8.998, 8.428], [0.747, 5.16, 5.364], [0.205, 8.491, 15.73], [3.81, 9.864, 6.003], [0.047, 7.082, 9.61], [7.833, 1.11, 11.018], [9.734, 1.873, 12.929], [2.993, 1.659, 12.258], [7.202, 4.192, 7.414], [10.064, 4.243, 6.026], [7.095, 6.413, 11.612], [3.49, 5.628, 11.034], [5.148, 2.332, 8.767], [7.341, 6.294, 5.815], [0.371, 0.977, 8.63], [4.058, 2.544, 11.456], [2.242, 0.011, 10.331], [2.702, 7.331, 5.491], [9.688, 4.899, 7.477], [8.979, 2.593, 8.451], [5.714, 4.137, 5.398], [1.897, 5.927, 11.103], [3.673, 4.091, 11.462], [8.233, 5.035, 9.62], [9.943, 1.676, 7.499], [4.415, 6.455, 12.076], [5.21, 1.019, 7.78], [3.737, 7.988, 14.618], [9.937, 0.857, 24.794], [1.054, 4.367, 19.106], [6.406, 9.613, 21.164], [1.188, 3.25, 22.778], [2.94, 4.667, 23.259], [1.188, 2.005, 24.366], [8.194, 7.249, 24.369], [9.863, 5.621, 19.414], [6.44, 4.668, 23.259], [8.24, 2.974, 20.599], [4.724, 5.399, 15.7], [8.1, 8.159, 20.763], [6.886, 3.214, 16.734], [2.97, 0.291, 19.39], [6.342, 7.075, 21.098], [8.199, 8.499, 22.786], [4.65, 2.366, 16.054], [1.19, 5.778, 22.979], [9.941, 9.914, 23.272], [1.191, 8.499, 22.786], [1.214, 3.018, 20.574], [6.464, 1.848, 20.892], [9.944, 8.546, 24.748], [2.939, 8.548, 24.742], [8.189, 2.002, 24.364], [2.937, 3.3, 24.734], [3.264, 0.366, 17.139], [8.114, 1.748, 16.938], [9.938, 3.298, 24.739], [4.688, 0.529, 22.975], [9.907, 9.607, 21.142], [9.994, 1.847, 20.709], [4.68, 9.447, 19.205], [2.858, 7.085, 20.737], [4.616, 8.128, 20.716], [2.709, 5.687, 19.132], [4.691, 5.782, 22.971], [8.477, 4.152, 19.08], [6.437, 3.299, 24.73], [3.027, 4.368, 20.903], [2.937, 9.916, 23.268], [6.359, 0.287, 19.477], [2.944, 6.105, 24.787], [6.554, 5.675, 17.635], [8.191, 0.526, 22.98], [1.266, 1.578, 18.782], [2.872, 1.816, 20.803], [4.676, 1.489, 19.167], [2.939, 0.859, 24.79], [9.885, 7.093, 20.875], [1.187, 0.527, 22.981], [4.686, 3.255, 22.776], [6.439, 9.916, 23.267], [1.031, 6.847, 19.024], [6.441, 6.105, 24.786], [1.983, 3.192, 16.152], [8.195, 3.25, 22.778], [8.192, 5.778, 22.975], [9.904, 0.23, 19.428], [4.7, 2.941, 20.608], [4.688, 2.005, 24.36], [4.692, 7.252, 24.365], [9.94, 6.104, 24.791], [9.941, 4.665, 23.264], [9.969, 4.396, 21.149], [1.191, 7.25, 24.37], [5.688, 3.975, 19.065], [6.442, 8.547, 24.739], [2.943, 9.613, 21.126], [4.69, 8.504, 22.783], [6.437, 0.859, 24.788], [1.136, 8.188, 20.642], [4.728, 0.719, 16.324], [8.028, 8.626, 16.029], [9.312, 9.651, 13.42], [4.814, 6.366, 19.431], [1.168, 9.604, 19.216], [8.241, 1.151, 15.036], [7.913, 6.528, 19.504], [5.583, 2.266, 11.999], [3.591, 4.238, 17.97], [9.703, 10.453, 17.374], [9.17, 6.992, 17.46], [9.845, 2.722, 16.946], [4.875, 10.346, 14.75], [9.551, 8.698, 16.791], [9.653, 0.821, 14.125], [8.121, 9.448, 19.237], [6.227, 0.495, 17.227], [7.497, 6.879, 16.609], [8.11, 1.457, 19.012], [6.392, 5.634, 19.678], [1.019, 1.925, 16.751], [0.583, 0.938, 15.131], [5.708, 7.774, 16.53], [6.52, 4.486, 21.141], [4.273, 7.051, 16.058], [3.65, 9.628, 12.476], [5.237, 4.113, 17.075], [3.221, 6.939, 17.344]]}, "structure_after_r2SCAN": {"cell_angstrom": [10.5, 10.5, 30.0], "elements": "O O O Si O O Si O O Si Si Si O O Si Si O Si O Si O Si Si Si O O Si O Si O O O Si Si O O Si O O Si O O Si O O O O O O O O O O Si O Si Si O O Si O O O O O O O O Si O O O O O O O Hf Hf Hf Hf Hf Hf O Hf O Hf O O O O Hf O Hf O O O Hf O O Hf O O O O O O Hf Hf O O O O Hf Hf O O O O O O O O O O Hf O O O O O Hf Hf Hf Hf O Hf O Hf O O O O O Hf V O O O O O O O O O O O O V V O O V O V Nb O O O V O Nb O", "tags": "1001000010000011101111011111001000101000010000101111001100011000011101012112222121111112122211222211221111112121212121112122212122112222121212211111111111111111111111111111", "positions_angstrom": [[1.179, 10.229, 12.633], [1.394, 6.51, 7.463], [8.62, 4.161, 5.206], [0.4, 6.556, 11.107], [8.257, 10.079, 8.746], [5.277, 7.773, 5.678], [3.845, 8.242, 6.246], [9.301, 0.424, 6.644], [5.422, 8.084, 10.297], [4.896, 7.31, 8.956], [1.675, 0.043, 8.832], [8.517, 4.153, 8.334], [9.757, 8.275, 7.377], [2.667, 0.768, 7.795], [8.649, 0.067, 10.199], [6.906, 2.495, 11.15], [7.595, 6.153, 15.107], [6.628, 7.547, 6.532], [4.111, 5.991, 9.542], [2.539, 0.142, 11.909], [4.042, 2.048, 9.896], [4.548, 9.147, 13.679], [4.367, 3.67, 6.249], [5.748, 7.348, 11.756], [9.826, 9.749, 10.795], [9.706, 5.567, 11.606], [8.168, 5.238, 11.217], [0.361, 7.795, 12.132], [2.022, 5.938, 6.081], [6.277, 7.185, 8.099], [5.858, 8.44, 12.937], [3.202, 4.806, 6.114], [3.911, 0.792, 6.784], [8.727, 9.536, 7.295], [6.5, 2.71, 9.575], [3.847, 7.892, 7.85], [10.408, 9.308, 12.332], [3.892, 2.138, 5.826], [4.679, 3.568, 7.838], [0.535, 7.675, 8.184], [0.061, 2.708, 6.375], [7.692, 3.764, 11.733], [7.195, 4.681, 5.876], [7.486, 8.92, 6.464], [1.434, 8.998, 8.428], [0.747, 5.16, 5.364], [0.092, 8.589, 15.502], [3.81, 9.864, 6.003], [0.049, 7.071, 9.601], [7.78, 1.083, 10.999], [9.739, 1.898, 12.739], [2.953, 1.672, 12.236], [7.202, 4.192, 7.414], [10.064, 4.243, 6.026], [7.101, 6.418, 11.582], [3.488, 5.63, 11.029], [5.148, 2.332, 8.767], [7.341, 6.294, 5.815], [0.371, 0.977, 8.63], [4.039, 2.54, 11.447], [2.237, 0.017, 10.317], [2.702, 7.331, 5.491], [9.688, 4.899, 7.477], [8.979, 2.593, 8.451], [5.714, 4.137, 5.398], [1.9, 5.948, 11.096], [3.671, 4.089, 11.418], [8.221, 5.032, 9.612], [9.943, 1.676, 7.499], [4.428, 6.448, 12.057], [5.21, 1.019, 7.78], [3.691, 8.037, 14.492], [9.899, 0.905, 24.656], [1.02, 4.425, 18.988], [6.37, 9.655, 21.014], [1.15, 3.299, 22.64], [2.902, 4.716, 23.121], [1.15, 2.053, 24.228], [8.156, 7.298, 24.231], [9.828, 5.667, 19.321], [6.402, 4.717, 23.121], [8.184, 3.041, 20.464], [4.668, 5.465, 15.585], [8.065, 8.226, 20.629], [6.844, 3.288, 16.561], [2.931, 0.347, 19.265], [6.316, 7.111, 20.959], [8.161, 8.547, 22.649], [4.583, 2.428, 15.943], [1.151, 5.826, 22.841], [9.902, 9.962, 23.134], [1.153, 8.548, 22.648], [1.172, 3.068, 20.453], [6.415, 1.905, 20.755], [9.906, 8.594, 24.61], [2.901, 8.596, 24.604], [8.151, 2.051, 24.226], [2.899, 3.348, 24.596], [3.221, 0.408, 17.003], [8.07, 1.843, 16.811], [9.9, 3.347, 24.601], [4.65, 0.578, 22.837], [9.864, 9.662, 20.992], [9.95, 1.904, 20.55], [4.644, 9.514, 19.073], [2.821, 7.139, 20.588], [4.586, 8.182, 20.581], [2.656, 5.748, 19.001], [4.653, 5.83, 22.833], [8.431, 4.229, 18.95], [6.399, 3.347, 24.592], [3.0, 4.421, 20.755], [2.899, 9.964, 23.13], [6.314, 0.355, 19.355], [2.906, 6.153, 24.649], [6.52, 5.742, 17.496], [8.153, 0.574, 22.842], [1.23, 1.646, 18.634], [2.826, 1.866, 20.672], [4.629, 1.563, 19.028], [2.901, 0.908, 24.652], [9.843, 7.144, 20.763], [1.149, 0.576, 22.843], [4.648, 3.304, 22.638], [6.401, 9.965, 23.13], [0.974, 6.913, 18.889], [6.403, 6.154, 24.648], [1.941, 3.212, 16.013], [8.157, 3.298, 22.64], [8.154, 5.827, 22.837], [9.857, 0.285, 19.294], [4.651, 3.004, 20.473], [4.65, 2.054, 24.222], [4.654, 7.3, 24.228], [9.902, 6.152, 24.654], [9.903, 4.714, 23.126], [9.924, 4.442, 21.01], [1.153, 7.299, 24.232], [5.675, 4.03, 18.923], [6.404, 8.596, 24.601], [2.902, 9.658, 20.978], [4.652, 8.552, 22.645], [6.399, 0.907, 24.65], [1.096, 8.249, 20.508], [4.684, 0.788, 16.212], [7.933, 8.714, 15.87], [9.248, 9.724, 13.321], [4.791, 6.434, 19.28], [1.124, 9.67, 19.075], [8.183, 1.278, 14.87], [7.887, 6.629, 19.33], [5.558, 2.249, 11.991], [3.548, 4.306, 17.827], [9.662, 10.521, 17.218], [9.108, 7.08, 17.25], [9.805, 2.811, 16.81], [4.868, 10.409, 14.637], [9.47, 8.779, 16.604], [9.601, 0.91, 14.0], [8.091, 9.515, 19.089], [6.178, 0.574, 17.097], [7.432, 6.953, 16.449], [8.06, 1.532, 18.862], [6.373, 5.716, 19.537], [0.957, 1.977, 16.637], [0.527, 0.986, 14.986], [5.636, 7.832, 16.43], [6.508, 4.548, 20.992], [4.208, 7.105, 15.949], [3.71, 9.653, 12.363], [5.199, 4.179, 16.964], [3.134, 7.006, 17.212]]}, "run_times": ["melt and quench of 2 cells with the learned potential PET-MAD, 64 runs (172 atoms): 3,737 to 7,446 s each on 4 vCPUs (AMD EPYC, Intel Xeon).", "r²SCAN relaxation, 128 runs (172 atoms): 113 to 1,363 s each on 16 vCPUs (AMD EPYC, Intel Xeon).", "HSE06 single point, 4 runs (172 atoms): 660 to 1,230 s each on 16 vCPUs (AMD EPYC, Intel Xeon)."]}